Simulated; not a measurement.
{"formula": "SrPuO3", "space_group": "Imma", "property": "refractive index and optical absorption", "method": {"name": "r²SCAN by independent particles, moved to HSE06's gap, without excitons, local fields, phonons or spin–orbit coupling", "program": "dft", "known_error": "We have no test on magnets, and in our tests on 54 other crystals with direct gaps over 1.2 eV, it missed the refractive index measured below the gap by 3% on average."}, "notes": ["Spin–orbit coupling, which is left out, splits a partly filled f shell, and may change the gap and this spectrum markedly.", "The onsets share the error of HSE06's gap. We have no test on such magnets, and in our tests on four magnetic dioxides of actinides HSE06 missed the measured gap by 0.3 eV on average.", "The remaining notes are on the crystal's structure and ground state.", "A partly filled 5f shell has several states in r²SCAN, and a calculation can end in one that is up to 0.1 eV per atom above the lowest, with another gap and another ranking of the magnetic orders.", "r²SCAN puts the filled 5f levels of plutonium too high and the empty ones too low, so the real gap may be much wider than r²SCAN's, as it was by 1.5 to 2 eV in our tests of three dioxides.", "r²SCAN can choose the wrong magnetic order, or give one to a crystal that really has none."], "caution": "Some of these results are doubtful; see the notes after them.", "structure": {"cell": {"a": 6.063, "b": 8.592, "c": 6.074}, "sites": [["Sr", "4e", 0, 0.25, 0.4763], ["Pu", "4a", 0, 0, 0], ["O", "4e", 0, 0.25, 0.8915], ["O", "8g", 0.25, 0.066, 0.25]], "relaxed_in": "r²SCAN", "starting_structure": "a calculated one from the Alexandria database"}, "values": {"refractive_index_at_long_wavelengths": 2.02, "electronic_permittivity": 4.08, "refractive_index_at_589_nm": 2.08, "refractive_index_at_589_nm_by_polarisation": {"along a": 2.0, "along b": 2.18, "along c": 2.04}, "birefringence_at_long_wavelengths": 0.13, "birefringence_at_589_nm": 0.181, "abbe_number": 22, "onset_of_direct_absorption_at_1_per_μm_eV": 3.42, "onset_above_band_gap_eV": 0.33, "onset_of_direct_absorption_at_10_per_μm_eV": 3.48, "direct_absorption_at_589_nm_per_μm": 0, "efficiency_of_an_ideal_solar_cell_0.5_μm_thick_by_direct_absorption_percent": 1.4}, "ground_state": {"method": "r²SCAN", "program": "dft", "energy_above_hull_meV_per_atom": 42, "magnetic_order": "antiferromagnetic"}, "notes_on_the_results": {"notes": ["Every transition is moved up by 2.16 eV, which makes the least direct gap 3.09 eV, as in HSE06. That is also its band gap.", "The transition across r²SCAN's least direct gap is forbidden or nearly so: its Kane energy 2|p|²/m is under 0.01 eV. No transition at that point up to 3.0 eV higher has a mean Kane energy of 1 eV.", "Direct absorption that is under 1 per μm, but can still matter in a thick piece, begins at the least direct gap of 3.09 eV.", "Some polarisation reaches 1 per μm at 3.40 eV, and at 3.70 eV all of them do, a spread of 0.30 eV. By axis, it is first reached at 3.70 eV along a, 3.40 eV along b and 3.69 eV along c. In between, the strongest absorption falls back to 0.80 per μm, at 3.60 eV.", "Up to 10 eV, the mean ε₂, smoothed by 0.1 eV, has peaks of 0.93 at 3.5 eV, 1.8 at 4.0 eV and 4.8 at 8.2 eV.", "Sunlight (AM1.5G) offers 1.4 mA/cm² above the band gap of 3.09 eV, of which a film 500 nm thick on a mirror, with no reflection at its front, absorbs 0.5. With only the radiative loss of a perfect absorber with that gap, a film's efficiency would be 1.4%. That is as uncertain as the absorption near the edge.", "The shift exceeds the gap that it corrects, so the strength of the absorption near the edge is uncertain. Where that absorption is strong, the index is uncertain too, even at long wavelengths. In a magnet one shift for all transitions is crude, and those within an ion's own shell, which colour many such crystals, are missing. With Pu, spin–orbit coupling could lower the edge by anything from almost nothing to about 1.2 eV, and no value from this spectrum is corrected for that. If p, d or f levels of Pu form a band edge, spin–orbit coupling mixes them, which can brighten a weak or forbidden transition, though not one that parity forbids, and can shrink the spread between polarisations. r²SCAN misplaces the f levels of Pu, so the transitions from or to them are unreliable.", "The remaining notes are on the crystal's structure and ground state.", "Another structure of this formula, one built by analogy in space group Pnma, lies 20 meV per atom below the crystal.", "The ground state's moments on plutonium are the spins alone, without the orbital moments that spin–orbit coupling brings. The real moments on plutonium, and their order, may be quite different, or they may vanish."]}, "run_times": {"this_property": ["HSE06 single point with band energies, 2 runs (20 atoms, 24 k-points, bands at 4 k-points, spin-polarised): 5.0 to 7.0 min each on 16 vCPUs (Intel Xeon).", "PBEsol+U single point, 2 runs (20 atoms, 8 k-points, spin-polarised): 11 to 15 s each on 4 vCPUs (Intel Xeon).", "PBEsol+U search for the lowest filling of the orbitals (20 atoms, 8 k-points, spin-polarised, light settings): 66 s on 4 vCPUs (Intel Xeon).", "r²SCAN single point with independent-particle optics, 2 runs (20 atoms, 108 k-points, spin-polarised): 2.8 min (1 k-point for the optics, 95 empty bands) and 14 min (134 empty bands, k·p interpolation between the k-points) on 16 vCPUs (Intel Xeon).", "Together these used 7.8 vCPU-hours."]}}